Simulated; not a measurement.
{"formula": "AgBiTe2", "space_group": "R-3m", "property": "optical response and colour of a metal", "method": {"name": "r²SCAN+rVV10", "program": "dft", "known_error": "In our tests on 21 metals, its reflectance near 633 nm missed the measured one by 4 percentage points in the median, but by 19 to 28 in copper, TiN and AuAl₂, and in an earlier test by 38 in VN."}, "notes": ["The spectrum is that of independent particles, without local fields or spin–orbit coupling. The free electrons' damping isn't calculated, but taken as 0.1 eV. The transitions between bands are smeared by 0.1 eV, and their lifetimes, which would smooth peaks and dips, are left out.", "A reflectance is a flat surface's at normal incidence, and the colour is that of its mirror reflection in daylight. They and ε are means over polarisations. The film is free-standing and has that mean ε, and the sunlight is AM1.5G. The sphere is far smaller than the wavelength, and a value for a range is a mean over photon energy.", "r²SCAN+rVV10 puts the filled d bands of Ag too high, so any transitions from them begin too low, in a true metal by some tenths of an eV.", "The remaining notes are on the crystal's structure and ground state.", "r²SCAN+rVV10 puts Cu's and Ag's filled d levels too high, so such a compound's gap is typically 0.6 to 1.1 eV too narrow, and can close."], "caution": "Some of these results are doubtful; see the notes after them.", "structure": {"cell": {"a": 4.382, "c": 20.951}, "sites": [["Ag", "3a", 0, 0, 0], ["Bi", "3b", 0, 0, 0.5], ["Te", "6c", 0, 0, 0.2559]], "relaxed_in": "r²SCAN+rVV10", "starting_structure": "a calculated one from the Materials Project"}, "values": {"unscreened_plasma_energy_of_free_electrons_eV": null, "polarisation_of_plasmon_and_onset": "none, as they are those of the mean ε", "lowest_plasmon_eV": null, "interband_onset_eV": 1.25, "reflectance_percent": {"450 nm": 77, "550 nm": 75, "633 nm": 73, "650 nm": 73}, "permittivity_at_633_nm": {"ε1": 12, "ε2": 92}, "interband_ε2": {"0.5 eV": 0.0, "0.75 eV": 0.0, "1 eV": 0.0, "1.25 eV": 0.98, "1.5 eV": 18, "2 eV": 88, "3 eV": 16, "5 eV": 1.5}, "colour_CIELAB": {"L*": 89, "a*": -1, "b*": -2, "C*": 2}, "sunlight_absorbed_by_an_opaque_piece_percent": 34, "daylight_through_a_10_nm_film_percent": 5, "width_of_hyperbolic_range_eV": 0.0, "absorption_of_a_small_sphere_in_water_um2_per_um3": {"400 to 700 nm": 5.3, "700 to 1350 nm": 0.35}, "mean_interband_ε2_from_800_to_2500_nm": 2.8}, "ground_state": {"method": "r²SCAN+rVV10", "program": "dft", "energy_above_hull_meV_per_atom": 13, "magnetic_order": "none"}, "notes_on_the_results": {"notes": ["In this method it is a semimetal, whose few free carriers depend on how the Fermi level is smeared. Their plasma energy comes out under 0.1 eV, which is too rough to count as a value, and the plasmon gets none either.", "Up to 8 eV, the mean ε₂ of the transitions between bands has local peaks of 94 at 1.9 eV and 5.9 at 7.2 eV. It first reaches 1 at 1.25 eV.", "At 633 nm, by axis, ε is 18 + 88i across c and −0.21 + 98i along c. Depending on the polarisation, it reflects 72% across c and 75% along c, a contrast of 3 points.", "Between 0.5 and 5 eV, a small sphere of it in water absorbs with its most prominent peak at 4.82 eV, where its cross-section for each volume is 299 μm² per μm³ and ε is −3.2 + 1.5i for the polarisation that absorbs most. The sphere's plasmon needs ε₁ near −3.5 and a small ε₂.", "From 6.20 eV to 6.67 eV, ε₁ is negative for one polarisation and positive for another, and that is the widest of several such stretches. But to count as hyperbolic it has to be larger in size than ε₂ in both, and no such range is 0.05 eV wide. Within that stretch it comes nearest at 6.52 eV, where ε is −0.46 + 3.7i across c and 0.57 + 2.7i along c.", "The remaining notes are on the crystal's structure and ground state.", "Learned potentials relaxed some other structures of this formula and put them higher, and DFT didn't calculate them, so one may still be lower."]}, "run_times": {"this_property": ["r²SCAN+rVV10 single point with independent-particle optics (4 atoms, 500 k-points, 33 empty bands): 4.0 min on 4 vCPUs (AMD EPYC)."]}}